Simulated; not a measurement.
{"material": "amorphous SiO₂/largely crystalline HfO₂ with an oxide layer of Th", "family": "dipole layers between amorphous silica and largely crystalline hafnia", "design": {"dopant": "Th", "codopant": null, "share": 50}, "added_cations_1e14_per_cm2": {"Th": 7.26}, "method": "Learned potentials made this structure. NEP89 quenched the two films, and PET-MAD relaxed them, and then, with every mass set to 25 u, melted the middle of the stack at 5000 K, held it at 3200 K for 4.5 ps, cooled it to 1400 K in 9 ps and then to 100 K, and relaxed it. r²SCAN at 500 eV (PAW, Γ point, dipole correction) then relaxed it for up to 12 steps, towards 0.12 eV/Å. Atoms tagged 0 stayed where the potentials put them, and those tagged 2 moved as one body. The undoped stacks' and crystalline oxides' values were calculated beforehand in the DFT code, with the same PAW files. A threshold shift is the vacuum step of a blank, which is the same stack with a layer of HfO₂, less this stack's.", "check_against_measurements": "This method missed its check: for six elements, differences between mean shifts were 0.32 V off, where 0.25 was allowed and predicting no change gives 0.44. That supports a large change's direction, and not its size. The other quantities are unchecked. No measured shift was compared for Th.", "limits": "There is no silicon channel, gate metal or fixed charge, and the layer was put at the interface by hand. The potentials have no explicit long-range electrostatics. PET-MAD's energies favour large dipoles more than r²SCAN's do, so it probably exaggerates differences between layers. The slab's free faces can set its gap. The melt's height is fixed by an assumed volume for each oxide, which the added thickness mostly repeats.", "note": "This is one small glass. Its step scatters from glass to glass by 0.6 to 1.2 V, depending on the layer, so only the mean of many is a prediction. A state's shares are as the DFT code divides it among the atoms, and another division would give other shares.", "zero_of_the_shifts": "The blank only adds HfO₂ to HfO₂, which should shift nothing, yet its vacuum step lies 0.26 ± 0.05 V from that of the stack with no layer, for an unknown cause. So the zero of these shifts is unsure by about that much, and those from the blank were mostly more negative than the measured ones.", "threshold_shift_of_all_cells_V": {"mean": -0.469, "standard_error": 0.066, "cells": 127, "mean_from_the_stack_with_no_layer": -0.197}, "r2SCAN": {"vacuum_step_hafnia_less_silica_eV": 0.081, "slab_gap_eV": 3.168, "highest_filled_state_shares": {"O": 0.94, "Si": 0.0, "Hf": 0.01, "Th": 0.04}, "lowest_empty_state_shares": {"O": 0.54, "Si": 0.45, "Hf": 0.0, "Th": 0.0}, "threshold_shift_V": -1.903, "largest_force_left_eV_per_angstrom": 0.202, "dopants": {"Th": {"effective_coordination_number": 6.25, "oxygen_bond_angstrom": 2.371, "share_of_its_oxygens_on_Si": 0.31, "share_of_its_oxygens_on_Hf": 0.67}}, "Si_O_Si_bridges": 43, "oxygens_on_one_Si": 9, "O_O_bonds": 0}, "structure_from_the_learned_potentials": {"cell_angstrom": [10.5, 10.5, 29.0], "elements": "O O Si O O O O O O Si Si Si Si O O Si O Si O O O Si Si O O Si O O Si O O O O Si O Si Si O O Si O O O O O O O O Si O O O Si O O O O Si Si Si Si O Si Si O O O O O Si O O Hf O O Hf O Hf Hf O O O Hf Hf O O Hf O Hf O Hf O O O Hf O Hf O O O O O Hf O O O O O O O O O O O O O O O O Hf O O Hf Hf O O O Hf O O Hf Hf O O O Hf O O Hf Hf O Hf Hf Hf O Th O Th O Th O O Th O O O Th Th O O O Th Th O O O O O", "tags": "110010010100100011101110111010101001111001101001011001010110000100111010212121212121211122222212111112212222111211112111111211222211222212212122111111111111111111111111", "positions_angstrom": [[9.582, 5.918, 13.56], [4.326, 8.729, 9.586], [0.344, 5.976, 5.932], [9.718, 9.804, 5.12], [2.998, 2.118, 8.418], [4.152, 6.838, 7.618], [7.251, 0.693, 5.004], [0.766, 5.561, 11.586], [0.529, 8.757, 7.239], [6.867, 9.254, 10.768], [0.458, 9.596, 8.611], [3.5, 6.407, 6.192], [5.052, 5.383, 11.92], [6.832, 5.11, 6.482], [0.654, 3.058, 7.663], [5.507, 4.121, 6.35], [5.724, 9.017, 11.889], [9.694, 9.399, 11.342], [7.774, 5.624, 8.788], [6.113, 8.684, 7.624], [2.895, 0.136, 11.094], [4.402, 2.662, 8.879], [7.353, 6.237, 10.188], [4.323, 5.068, 5.735], [5.637, 3.55, 16.609], [2.743, 8.133, 13.153], [3.447, 5.255, 11.67], [5.189, 3.599, 7.858], [1.295, 2.04, 8.752], [5.562, 2.706, 5.478], [5.423, 6.567, 12.962], [8.28, 10.356, 7.208], [3.869, 2.014, 12.736], [6.818, 10.139, 7.891], [4.544, 0.043, 5.088], [2.973, 9.214, 10.418], [2.066, 5.299, 12.557], [6.763, 10.312, 9.52], [9.765, 9.37, 9.704], [5.759, 1.071, 5.642], [3.595, 9.379, 7.239], [6.798, 8.379, 14.307], [6.529, 1.562, 12.435], [9.48, 6.137, 6.861], [1.91, 4.024, 13.521], [8.721, 3.647, 7.212], [3.735, 7.748, 5.23], [1.742, 8.998, 9.399], [0.486, 8.895, 5.605], [1.162, 2.374, 10.286], [10.051, 7.907, 11.956], [1.92, 6.02, 6.409], [4.563, 8.34, 8.043], [8.552, 5.812, 11.176], [1.916, 9.595, 5.16], [5.873, 5.685, 10.547], [0.292, 7.362, 5.035], [5.615, 8.164, 13.286], [5.239, 2.426, 12.059], [8.717, 0.44, 5.736], [3.476, 9.358, 5.61], [0.119, 4.393, 5.453], [10.071, 3.192, 6.447], [9.849, 6.255, 12.02], [9.642, 1.796, 5.735], [0.574, 0.648, 8.235], [1.699, 9.14, 13.802], [10.359, 0.11, 12.144], [5.599, 3.975, 12.455], [8.234, 5.179, 7.349], [8.121, 9.722, 11.694], [5.866, 0.78, 7.238], [6.684, 5.916, 22.469], [9.152, 9.692, 14.928], [4.936, 7.03, 22.178], [5.917, 5.443, 16.228], [6.683, 4.544, 23.941], [4.784, 4.446, 19.822], [1.437, 3.253, 23.569], [3.407, 8.621, 19.7], [3.186, 4.544, 23.94], [6.356, 8.679, 19.454], [8.436, 8.503, 23.565], [7.608, 9.07, 16.081], [1.438, 9.758, 21.982], [1.064, 2.68, 18.967], [8.261, 4.155, 19.844], [1.367, 5.538, 18.074], [3.184, 5.916, 22.466], [3.185, 9.794, 23.941], [10.185, 0.67, 22.465], [10.185, 4.546, 23.942], [3.186, 2.103, 23.996], [6.686, 7.353, 23.994], [1.544, 9.641, 19.843], [1.437, 4.508, 21.985], [9.414, 4.203, 14.964], [8.792, 2.565, 18.743], [2.942, 2.015, 16.648], [9.528, 2.824, 13.483], [6.748, 0.483, 20.364], [8.434, 4.508, 21.986], [8.436, 3.252, 23.568], [1.744, 8.258, 16.341], [10.186, 2.105, 23.993], [3.184, 7.352, 23.991], [4.936, 1.781, 22.178], [10.186, 7.356, 23.993], [10.164, 0.082, 20.151], [0.965, 7.952, 19.029], [4.142, 8.595, 13.896], [8.434, 9.758, 21.981], [0.344, 5.608, 15.707], [8.777, 7.822, 19.443], [6.667, 0.3, 15.657], [6.691, 7.353, 16.846], [8.435, 7.032, 22.177], [3.193, 5.803, 20.301], [6.714, 5.662, 20.4], [8.303, 9.763, 19.802], [5.272, 5.85, 18.278], [6.424, 3.31, 19.448], [3.008, 1.937, 18.698], [6.685, 0.667, 22.468], [4.183, 9.01, 17.086], [7.63, 4.953, 15.323], [10.185, 9.796, 23.934], [1.436, 8.503, 23.565], [4.935, 9.754, 21.984], [1.437, 1.784, 22.178], [10.123, 6.652, 18.282], [1.672, 4.44, 19.816], [4.936, 4.506, 21.983], [6.686, 2.103, 23.994], [6.686, 9.794, 23.94], [4.936, 8.5, 23.567], [8.266, 10.332, 17.834], [8.435, 1.784, 22.177], [3.185, 0.667, 22.469], [6.982, 6.933, 18.811], [1.435, 7.033, 22.176], [4.9, 9.999, 19.837], [10.184, 5.918, 22.469], [4.936, 3.252, 23.567], [10.203, 5.287, 20.17], [2.348, 4.149, 16.027], [0.298, 3.211, 16.242], [0.094, 7.718, 14.889], [3.364, 4.008, 18.235], [6.74, 1.883, 17.42], [7.265, 7.837, 10.105], [8.504, 2.23, 15.875], [2.913, 10.231, 15.788], [8.357, 5.423, 18.285], [4.818, 0.937, 18.427], [1.537, 1.078, 14.637], [10.268, 1.5, 17.439], [1.65, 1.616, 12.478], [2.189, 6.633, 13.554], [3.306, 3.132, 20.402], [3.089, 0.525, 20.36], [3.187, 7.233, 17.891], [8.271, 1.048, 13.774], [2.887, 8.056, 11.567], [4.994, 2.498, 10.314], [9.333, 7.76, 16.771], [3.962, 5.805, 15.865], [1.725, 0.194, 18.085]]}, "structure_after_r2SCAN": {"cell_angstrom": [10.5, 10.5, 29.0], "elements": "O O Si O O O O O O Si Si Si Si O O Si O Si O O O Si Si O O Si O O Si O O O O Si O Si Si O O Si O O O O O O O O Si O O O Si O O O O Si Si Si Si O Si Si O O O O O Si O O Hf O O Hf O Hf Hf O O O Hf Hf O O Hf O Hf O Hf O O O Hf O Hf O O O O O Hf O O O O O O O O O O O O O O O O Hf O O Hf Hf O O O Hf O O Hf Hf O O O Hf O O Hf Hf O Hf Hf Hf O Th O Th O Th O O Th O O O Th Th O O O Th Th O O O O O", "tags": "110010010100100011101110111010101001111001101001011001010110000100111010212121212121211122222212111112212222111211112111111211222211222212212122111111111111111111111111", "positions_angstrom": [[9.945, 5.961, 13.388], [4.344, 8.826, 9.544], [0.344, 5.976, 5.932], [9.718, 9.804, 5.12], [2.97, 2.154, 8.391], [4.152, 6.838, 7.618], [7.251, 0.693, 5.004], [0.956, 5.702, 11.312], [0.529, 8.757, 7.239], [6.883, 9.254, 10.731], [0.458, 9.596, 8.611], [3.5, 6.407, 6.192], [5.14, 5.358, 11.931], [6.832, 5.11, 6.482], [0.654, 3.058, 7.663], [5.507, 4.121, 6.35], [5.724, 9.01, 11.814], [9.695, 9.434, 11.24], [7.793, 5.638, 8.771], [6.113, 8.684, 7.624], [2.869, 0.246, 10.992], [4.344, 2.725, 8.908], [7.444, 6.236, 10.19], [4.323, 5.068, 5.735], [5.728, 3.638, 16.178], [2.884, 8.215, 13.059], [3.567, 5.38, 11.529], [5.189, 3.599, 7.858], [1.286, 2.045, 8.767], [5.562, 2.706, 5.478], [5.558, 6.543, 12.95], [8.28, 10.356, 7.208], [3.822, 1.888, 12.931], [6.818, 10.139, 7.891], [4.544, 0.043, 5.088], [2.992, 9.302, 10.376], [2.174, 5.416, 12.377], [6.784, 10.325, 9.505], [9.706, 9.356, 9.611], [5.759, 1.071, 5.642], [3.595, 9.379, 7.239], [6.97, 8.415, 14.113], [6.461, 1.557, 12.275], [9.48, 6.137, 6.861], [2.004, 4.121, 13.309], [8.721, 3.647, 7.212], [3.735, 7.748, 5.23], [1.721, 8.994, 9.418], [0.486, 8.895, 5.605], [1.148, 2.404, 10.296], [10.169, 7.988, 11.848], [1.92, 6.02, 6.409], [4.563, 8.34, 8.043], [8.721, 5.867, 11.092], [1.916, 9.595, 5.16], [6.055, 5.543, 10.611], [0.292, 7.362, 5.035], [5.726, 8.155, 13.206], [5.114, 2.388, 12.122], [8.717, 0.44, 5.736], [3.476, 9.358, 5.61], [0.119, 4.393, 5.453], [10.071, 3.192, 6.447], [10.053, 6.333, 11.846], [9.642, 1.796, 5.735], [0.574, 0.648, 8.235], [1.895, 9.352, 13.556], [10.38, 0.18, 11.948], [5.441, 3.93, 12.6], [8.234, 5.179, 7.349], [8.14, 9.72, 11.652], [5.866, 0.78, 7.238], [6.835, 5.918, 22.079], [9.216, 9.819, 14.584], [5.086, 7.031, 21.788], [6.085, 5.533, 15.889], [6.833, 4.545, 23.551], [4.983, 4.459, 19.472], [1.587, 3.254, 23.179], [3.466, 8.58, 19.557], [3.337, 4.545, 23.55], [6.53, 8.634, 19.302], [8.586, 8.504, 23.175], [7.767, 9.186, 15.878], [1.588, 9.76, 21.592], [1.266, 2.742, 18.519], [8.48, 4.181, 19.447], [1.652, 5.567, 17.7], [3.334, 5.918, 22.076], [3.335, 9.795, 23.551], [10.336, 0.671, 22.075], [10.336, 4.548, 23.552], [3.336, 2.104, 23.606], [6.836, 7.354, 23.604], [1.654, 9.633, 19.486], [1.587, 4.509, 21.595], [9.562, 4.315, 14.718], [8.986, 2.64, 18.327], [3.18, 2.012, 16.3], [9.782, 2.859, 13.21], [6.867, 0.499, 19.96], [8.584, 4.509, 21.596], [8.586, 3.254, 23.178], [2.056, 8.335, 16.016], [10.336, 2.106, 23.603], [3.335, 7.354, 23.601], [5.086, 1.783, 21.788], [10.336, 7.357, 23.603], [10.312, 0.092, 19.811], [1.128, 7.963, 18.597], [4.274, 8.572, 13.864], [8.584, 9.759, 21.591], [0.03, 5.965, 15.81], [8.948, 7.857, 19.034], [6.812, 0.44, 15.327], [6.86, 7.448, 16.567], [8.585, 7.034, 21.787], [3.362, 5.815, 19.906], [6.88, 5.65, 20.031], [8.439, 9.787, 19.456], [5.441, 5.887, 17.945], [6.609, 3.349, 19.062], [3.186, 1.954, 18.422], [6.835, 0.668, 22.078], [4.433, 9.2, 17.248], [7.75, 5.041, 14.894], [10.335, 9.797, 23.544], [1.587, 8.504, 23.175], [5.085, 9.756, 21.594], [1.587, 1.786, 21.788], [10.292, 6.631, 17.799], [1.83, 4.452, 19.444], [5.087, 4.507, 21.593], [6.836, 2.104, 23.604], [6.836, 9.795, 23.55], [5.086, 8.502, 23.177], [8.34, 10.466, 17.51], [8.585, 1.785, 21.787], [3.335, 0.668, 22.079], [7.169, 6.97, 18.512], [1.585, 7.034, 21.786], [5.005, 9.937, 19.318], [10.335, 5.92, 22.079], [5.087, 3.253, 23.177], [10.371, 5.291, 19.74], [2.737, 4.132, 15.755], [0.574, 3.462, 15.887], [0.209, 7.938, 14.694], [3.617, 3.991, 17.906], [6.905, 2.001, 17.14], [7.269, 7.824, 10.083], [8.687, 2.407, 15.54], [3.125, 10.305, 15.644], [8.499, 5.455, 17.878], [5.01, 1.084, 18.096], [1.233, 0.942, 14.836], [10.522, 1.59, 16.916], [1.553, 1.639, 12.51], [2.254, 6.73, 13.42], [3.446, 3.155, 20.078], [3.239, 0.53, 19.962], [3.35, 7.234, 17.73], [8.305, 1.158, 13.564], [3.035, 8.117, 11.485], [4.802, 2.61, 10.396], [9.498, 8.144, 16.526], [4.124, 5.919, 15.576], [1.903, 0.218, 17.728]]}, "run_times": ["melt and quench of 2 cells with the learned potential PET-MAD, 64 runs (168 atoms): 2,776 to 5,001 s each on 4 vCPUs (AMD EPYC, Intel Xeon).", "r²SCAN relaxation, 127 runs (168 atoms): 162 to 802 s each on 16 vCPUs (AMD EPYC, Intel Xeon).", "HSE06 single point, 4 runs (168 atoms): 509 to 933 s each on 16 vCPUs (AMD EPYC, Intel Xeon)."]}